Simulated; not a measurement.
{"formula": "AgAuGa2Te4", "space_group": "I-4", "property": "band gap under pressure", "method": {"name": "r²SCAN+rVV10, from cells of slightly less and more volume with the shape and atoms relaxed, at 0 K", "program": "dft", "known_error": "In our tests of r²SCAN on nine mostly stiff crystals without moments, the gap's dE/d ln V was on average 1.0 eV from the measured one and its dE/dP 7 meV per GPa, though a soft crystal's error per GPa can be many times that."}, "notes": ["The remaining notes are on the crystal's structure and ground state.", "The ground state's two gaps alone don't show whether spin–orbit coupling has inverted the bands.", "r²SCAN+rVV10 puts Cu's and Ag's filled d levels too high, so such a compound's gap is typically 0.6 to 1.1 eV too narrow, and can close.", "With spin–orbit coupling a gap in r²SCAN+rVV10 is usually too narrow, unless the bands are inverted, so it needn't be nearer the real one than the gap without."], "caution": "Some of these results are doubtful; see the notes after them.", "values": {"gap_slope_with_pressure_meV_per_GPa": 74.8, "gap_slope_with_log_volume_eV": -3.99, "least_direct_gap_slope_with_log_volume_eV": -3.99, "hydrostatic_bulk_modulus_GPa": 53.3}, "structure": {"cell": {"a": 6.271, "c": 12.132}, "sites": [["Ag", "2a", 0, 0, 0], ["Au", "2c", 0, 0.5, 0.25], ["Ga", "2b", 0, 0, 0.5], ["Ga", "2d", 0, 0.5, 0.75], ["Te", "8g", 0.2358, 0.2479, 0.6259]], "relaxed_in": "r²SCAN+rVV10", "starting_structure": "a calculated one from the Open Quantum Materials Database"}, "ground_state": {"method": "r²SCAN+rVV10", "program": "dft", "energy_above_hull_meV_per_atom": 21, "band_gap_eV": 0.29, "band_gap_with_spin_orbit_eV": 0.12, "magnetic_order": "none"}, "notes_on_the_results": {"notes": ["With 1% less and more volume (steps of 0.01 in ln V), and the shape and atoms relaxed, the pressure changes by +0.55 and −0.52 GPa, which is a bulk modulus of 53.3 GPa. Each 1% of volume changes a by 0.32% and c by 0.36%.", "The r²SCAN+rVV10 gap changes by +40 meV when squeezed and by −39 meV when stretched, so dE/d ln V is −3.99 eV and dE/dP is 74.8 meV per GPa.", "The gap stays direct, so the least direct gap has nearly the same slope.", "Spin–orbit coupling more than halves the gap in r²SCAN+rVV10, so these values, which leave it out, may be far off."]}, "run_times": {"this_property": ["r²SCAN+rVV10 relaxation in a fixed cell, 5 runs (8 atoms, 144 k-points): from 9 s (1 step) to 16 s (3 steps) on 16 vCPUs (AMD EPYC), summing to 58 s.", "r²SCAN+rVV10 single point with band energies, 2 runs (8 atoms, 5×5×5 k-mesh, bands at 80 k-points): 11 to 12 s each on 16 vCPUs (AMD EPYC).", "Together these used 22 vCPU-minutes."]}}